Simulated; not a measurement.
{"formula": "Ca2LaAu2", "space_group": "P2_1/m", "property": "electric field gradients and quadrupole couplings", "method": {"name": "r²SCAN", "program": "dft", "known_error": "These runs use's own PAW data, which differ from the ground state's."}, "notes": ["The gradients are for atoms at rest. Vzz is the tensor's principal value of largest size. A coupling is the size of eQVzz/h, for the isotope's tabulated quadrupole moment Q (Stone, IAEA, INDC(NDS)-0833, 2021). A site's number counts its element's sites in the structure's order.", "Spin–orbit coupling is left out, which can move the gradients at and beside Au. In our tests it moved some heavy elements' by next to nothing, and Bi's in Bi₂Se₃ by over half."], "caution": "Some of these results are doubtful; see the notes after them.", "structure": {"cell": {"a": 5.762, "b": 4.8, "c": 10.953, "beta": 97.89}, "sites": [["Ca", "2e", 0.1118, 0.25, 0.3791], ["Ca", "2e", 0.2396, 0.25, 0.0343], ["La", "2e", 0.4012, 0.25, 0.7093], ["Au", "2e", 0.641, 0.25, 0.4748], ["Au", "2e", 0.7638, 0.25, 0.1403]], "relaxed_in": "r²SCAN", "starting_structure": "a calculated one from the Alexandria database"}, "values": {"sites": {"Ca1": {"Vzz_1e21_V_per_m2": -2.6, "asymmetry": 0.19, "isotope": "43Ca", "quadrupole_coupling_size_MHz": 2.56, "highest_NQR_line_MHz": 0.547}, "Ca2": {"Vzz_1e21_V_per_m2": -1.02, "asymmetry": 0.14, "isotope": "43Ca", "quadrupole_coupling_size_MHz": 1.01, "highest_NQR_line_MHz": 0.216}, "La": {"Vzz_1e21_V_per_m2": 15.7, "asymmetry": 0.23, "isotope": "139La", "quadrupole_coupling_size_MHz": 78.3, "highest_NQR_line_MHz": 16.7}, "Au1": {"Vzz_1e21_V_per_m2": 22.8, "asymmetry": 0.76, "Vzz_axis": "along c", "isotope": "197Au", "quadrupole_coupling_size_MHz": 302, "highest_NQR_line_MHz": 165}, "Au2": {"Vzz_1e21_V_per_m2": -7.91, "asymmetry": 0.83, "Vzz_axis": "towards a neighbouring Ca", "isotope": "197Au", "quadrupole_coupling_size_MHz": 105, "highest_NQR_line_MHz": 58.0}}}, "ground_state": {"method": "r²SCAN", "program": "dft", "energy_above_hull_meV_per_atom": 65, "magnetic_order": "none"}, "notes_on_the_results": {"notes": ["By Löwdin's projections in the DFT code, Au1's d orbitals hold 9.60 electrons, and dxy + dx²−y² − (dxz + dyz)/2 − dz² is +0.01, with z along the axis of Vzz; Au2's d orbitals hold 9.65 electrons, and dxy + dx²−y² − (dxz + dyz)/2 − dz² is −0.01, with z along the axis of Vzz. These counts move charge from anions to cations, so they compare only between sites with like neighbours, and to about 0.03 electron. A positive imbalance makes Vzz more positive, but uneven p orbitals, which aren't counted, often outweigh it.", "The gradient at Au1 and Au2 is less sure than the known error says. Those of linear gold(I) were 11 to 38% too small, and those of square-planar gold(III) up to 1.9 mm/s off, most of all where the measured one is near zero.", "At Ca1, Ca2 and La, a coarser mesh of k-points may change the gradient by up to a quarter, or by 0.04 × 10²¹ V/m² where it is small.", "Where the asymmetry is near 1, Vzz's sign and axis say little."]}, "run_times": {"this_property": ["r²SCAN single point with electric field gradients (10 atoms, 1,400 k-points): 1.9 min on 16 vCPUs (Intel Xeon).", "r²SCAN single point with electric field gradients on a coarser k-mesh as a check (10 atoms, 616 k-points): 58 s on 4 vCPUs (AMD EPYC).", "r²SCAN single point (10 atoms, 320 k-points): 31 s on 16 vCPUs (Intel Xeon).", "Together these used 42 vCPU-minutes."]}}